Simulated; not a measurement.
{"formula": "SrRhIrP2", "space_group": "I-4m2", "property": "orbital make-up of the electronic states", "method": {"name": "r²SCAN, with Löwdin's projections of the states", "program": "our DFT code", "known_error": "In our tests on 61 crystals, our DFT code and VASP agreed within 0.05 eV on a centre and 1 point on a share nine times in ten, but another choice of orbitals often changes a share by 10 to 60% of itself, and typically moves a centre by 0.1 eV, or by 0.3 for an early metal's d and 0.7 for a metal's p."}, "notes": ["Our DFT code projects the states on free atoms' orbitals, made orthogonal by Löwdin's method, and our own script averages over energy, so counts and shares are approximate.", "A shell's centre is the mean energy of the middle 80% of its filled states, over all its element's atoms, and its marks are the means around their 10% and 90% points. Its count includes its share of the bonds, so a formally empty shell has one too.", "Energies are from the Fermi level, and states are counted down to −12 eV, or −17 for P 3p. A shell may have gaps between its marks, so its centre is a mean and needn't be a level. Weight in a distant band can pull a mark far out, and the centre too.", "Densities of states are of both spins, and are converged to about 5%, except beside narrow peaks and in dips. Those at the Fermi level are averaged over about 0.1 eV, so beside a steep edge they take in its tail.", "The rest of the states lies in shells that aren't named, such as most elements' outer s, or in no orbital, as between the atoms. Most metals' empty p shells aren't projected on, so their neighbours' counts and shares take in part of that weight.", "The empty d shell of Sr is projected on for the shares, and not for the counts.", "The d shell of Sr is wide enough to take in part of the neighbours' states, so its weight at the Fermi level can be too high.", "These states are calculated without spin–orbit coupling, which would split Ir 5d."], "structure": {"cell": {"a": 3.928, "c": 12.031}, "sites": [["Sr", "2a", 0, 0, 0], ["Rh", "2c", 0, 0.5, 0.25], ["Ir", "2d", 0, 0.5, 0.75], ["P", "4e", 0, 0, 0.3576]], "relaxed_in": "r²SCAN", "starting_structure": "a calculated one from the Alexandria database"}, "values": {"filled_shells": {"Rh 4d": {"electrons_per_atom": 8.1, "centre_eV": -3.96, "lower_mark_eV": -6.5, "upper_mark_eV": -1.9}, "Ir 5d": {"electrons_per_atom": 7.8, "centre_eV": -4.24, "lower_mark_eV": -6.7, "upper_mark_eV": -1.9}, "P 3p": {"electrons_per_atom": 3.8, "centre_eV": -4.97, "lower_mark_eV": -7.2, "upper_mark_eV": -1.4}}, "states_at_the_fermi_level_per_eV_per_atom": 0.39, "mean_states_per_eV_per_atom_in_ranges_from_the_fermi_level": {"−1.5 to 0 eV": 0.3, "−0.3 to 0 eV": 0.37, "0 to 0.3 eV": 0.48, "0 to 1.5 eV": 0.65}, "shares_at_the_fermi_level_percent": {"P 3p": 30, "Sr 4d": 21, "Ir 5d": 17, "Rh 4d": 16, "the rest": 16}, "states_at_the_fermi_level_per_eV_per_atom_of_its_element": {"Sr 4d": 0.41, "Rh 4d": 0.32, "Ir 5d": 0.33, "P 3p": 0.29}}, "ground_state": {"method": "r²SCAN", "program": "our DFT code", "energy_above_hull_meV_per_atom": 71, "magnetic_order": "none"}, "notes_on_the_results": {"notes": ["Within 1.5 eV of the Fermi level the density of states, per eV and atom and averaged over about 0.1 eV, is highest (1.03) at +0.50 eV. It stays above half of that from +0.18 to +1.13 eV. Within 1.5 eV of the Fermi level it is lowest (0.22) at −0.80 eV."]}, "run_times": {"this_property": ["Our DFT code, r²SCAN single point with density of states, 2 runs (5 atoms, 10×10×10 k-mesh, 18×18×18 k-mesh for the density of states): 30 to 38 s each on 16 vCPUs (Intel Xeon).", "Of these, the runs added for the analysis of the shells (methods run: r²SCAN) used 8.0 vCPU-minutes.", "Of these, the runs added for the analysis of the Fermi level (methods run: r²SCAN) used 10 vCPU-minutes.", "A calculation may also rest on runs that weren't added for it."]}}